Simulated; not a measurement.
{"formula": "Ta4Nb3Co6", "space_group": "R-3m", "property": "relaxed structure and formation energy", "method": {"name": "r²SCAN", "program": "dft", "known_error": "On magnetic metals in our tests, it missed measured formation enthalpies by 0.08 eV per atom and volumes by 2% on average. Its competing phases and elements may have used any of our builds. Put on one zero, their energies agreed within 0.13 meV per atom in nine of ten, but about one magnetic run in fifty ended in another state."}, "notes": ["A learned potential took the relaxation's first steps, and DFT finished it. No distortion of lower symmetry was looked for, except any that an order of spins or orbitals brings, so the crystal may be unstable against one.", "The values with spin–orbit coupling rest on a further run, with no atom moved and the spins started along c. All the others leave it out.", "The hull is built from a list of measured and predicted phases of these elements, in the same method. Most of those were relaxed by a learned potential and then loosely by DFT, which in a few left the potential's cell as it was.", "In our tests the cohesive energies of 22 transition metals missed by 0.4 eV per atom on average, and a compound carries its elements' errors in proportion.", "The states at the Fermi level are averaged over about 0.1 eV.", "A label such as Ta1 counts that element's sites, in the structure's order.", "The formation energy is relative to bcc Ta, bcc Nb and ferromagnetic fcc Co (lower in r²SCAN than its usual form).", "Our list of phases has no other structure of this formula, so none was compared.", "r²SCAN puts the magnetic metals Cr, Fe and Co too low in energy beside many of their compounds, so one that has been made can seem unstable, most of all where that element is among its competing phases. In our tests, the formation energies of CoSb, Co₂P, Zr₂Co, HfCo₂, FeGe, FeSi and Cr₃Si lay about 0.1 to 0.2 eV per atom above measured ones, but those of Pt's alloys with Cr or Fe (CrPt₃, FePt, FePt₃ and Fe₃Pt) lay about as far below.", "r²SCAN can give a metal moments that are too large, or that the real one lacks, and can choose the wrong order."], "caution": "Some of these results are doubtful; see the notes after them.", "values": {"formation_energy_eV_per_atom": -0.124, "energy_above_hull_meV_per_atom": 45, "cohesive_energy_eV_per_atom": 6.24, "band_gap_eV": 0.0, "states_at_fermi_level_per_eV_per_atom": 0.88, "unenhanced_sommerfeld_coefficient_mJ_per_K2_per_mol_of_atoms": 2.08, "density_g_per_cm3": 12.14, "volume_Å3_per_atom": 14.27, "magnetic_order": "antiferromagnetic", "kind_of_order_is_decided_in_this_method": true, "net_moment_μB_per_formula_unit": 0.0, "formation_energy_with_spin_orbit_eV_per_atom": -0.129, "band_gap_with_spin_orbit_eV": 0.0, "states_at_fermi_level_with_spin_orbit_per_eV_per_atom": 0.88, "dimensions_of_bonding": 3, "is_polar": false, "nearest_neighbours_Å": {"Co–Co": 2.42, "Nb–Co": 2.55, "Ta–Ta": 2.64, "Ta–Co": 2.66, "Ta–Nb": 2.75}, "neighbours": {"Ta1": "6 Co (3 at 2.70 and 3 at 2.71 Å) and 9 Ta (3 at 2.85, 3 at 3.13 and 3 at 3.16 Å)", "Ta2": "7 Ta (1 at 2.64, 3 at 3.13 and 3 at 3.16 Å), 6 Co at 2.66 Å and 1 Nb at 2.75 Å", "Nb1": "6 Co at 2.55 Å and 6 Nb at 2.87 Å [icosahedron]", "Nb2": "1 Ta at 2.75 Å, 9 Co (3 at 2.78 and 6 at 3.04 Å) and 6 Nb (3 at 2.87 and 3 at 2.92 Å)", "Co": "4 Co (2 at 2.42 and 2 at 2.53 Å), 4 Nb (1 at 2.55, 1 at 2.78 and 2 at 3.04 Å) and 4 Ta (2 at 2.66, 1 at 2.70 and 1 at 2.71 Å) [icosahedron]"}, "lowest_mixture_of_other_formulas": [{"formula": "TaCo", "space_group": "Pm-3m", "share_of_atoms": 0.615, "formation_energy_eV_per_atom": -0.207, "structure_is_from": "the Materials Project"}, {"formula": "Nb2Co", "space_group": "I4/mcm", "share_of_atoms": 0.231, "formation_energy_eV_per_atom": -0.094, "structure_is_by_analogy": true}, {"formula": "NbCo", "space_group": "Pm-3m", "share_of_atoms": 0.154, "formation_energy_eV_per_atom": -0.127, "structure_is_from": "the Materials Project"}], "energy_above_that_mixture_meV_per_atom": 45}, "structure": {"cell": {"a": 4.941, "c": 26.319}, "sites": [["Ta", "6c", 0, 0, 0.1656], ["Ta", "6c", 0, 0, 0.4498], ["Nb", "3a", 0, 0, 0], ["Nb", "6c", 0, 0, 0.3453], ["Co", "18h", 0.1629, 0.8371, 0.7459]], "relaxed_in": "r²SCAN", "before_relaxation": {"source": "a calculated one from the Open Quantum Materials Database", "space_group": "R-3m", "cell": {"a": 4.953, "c": 26.25}, "sites": [["Ta", "6c", 0, 0, 0.1664], ["Ta", "6c", 0, 0, 0.4497], ["Nb", "3a", 0, 0, 0], ["Nb", "6c", 0, 0, 0.3461], ["Co", "18h", 0.1631, 0.8369, 0.7459]]}}, "notes_on_the_results": {"notes": ["The relaxed crystal is itself among the listed phases, one from OQMD.", "In its magnetic order, a distortion strains the crystal by up to 1.4% and shifts atoms by up to 0.01 Å, which is averaged out in the structure that is given."]}, "run_times": {"relaxation_and_ground_state": ["The learned potential PET-OMat, first guess at the structure, which DFT may not use (13 atoms): 13 s on 4 vCPUs (Intel Xeon).", "r²SCAN single point, 6 runs: from 12 s (13 atoms, 256 k-points, light settings) to 1.7 min (26 atoms, 128 k-points, spin-polarised, light settings) on 4 vCPUs, summing to 3.8 min.", "r²SCAN single point, 14 runs: from 8 s (13 atoms, 256 k-points, light settings) to 78 s (13 atoms, 256 k-points, spin-polarised, light settings) on 16 vCPUs (AMD EPYC), summing to 9.1 min.", "r²SCAN relaxation, 2 runs (13 atoms, 256 k-points, spin-polarised, 6 steps): 72 s to 4.5 min each on 4 vCPUs (AMD EPYC).", "r²SCAN relaxation, 3 runs (13 atoms): from 15 s (256 k-points, 6 steps) to 2.4 min (500 k-points, spin-polarised, 13 steps) on 16 vCPUs (AMD EPYC), summing to 4.9 min.", "r²SCAN single point (13 atoms, 50 k-points, spin-polarised): 84 s on 4 vCPUs (AMD EPYC).", "r²SCAN single point with band energies (13 atoms, 500 k-points, bands at 339 k-points, spin-polarised): 1.8 min on 16 vCPUs (AMD EPYC).", "r²SCAN single point with density of states (13 atoms, 108 k-points, 864-point k-mesh for the density of states, spin-polarised): 50 s on 16 vCPUs (AMD EPYC).", "r²SCAN+SOC single point with density of states (13 atoms, 108 k-points, 864-point k-mesh for the density of states): 3.0 min on 16 vCPUs (AMD EPYC).", "Together these used 6.0 vCPU-hours."]}}